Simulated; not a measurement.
{"series": "Guests making the same hops into vacancies of amorphous Ni₅₅W₄₅, in which only the guest changes", "guest": "Al", "host": "amorphous Ni₅₅W₄₅", "what": "One Al atom on a site of Ni or W, hopping into a vacancy of that site's element beside it. A real glass needn't diffuse by vacancies, which can close up, above all when it's warm.", "method": "Plane-wave PAW DFT in our DFT code, in neutral cells at the host's own lattice, with a Gaussian smearing of 0.1 eV and no vibrational terms. r²SCAN relaxed the atoms to about 0.025 eV/Å, and ran climbing-image elastic bands to 0.06, at the one k-point (¼, ¼, ¼) and without the program's default test that a top has only one unstable direction. Its energies are single points with a search for lower electronic states, on a shifted 2×2×2 mesh, with a smooth cutoff centred on 510 eV, and are extrapolated to no smearing. PBEsol and RPBE have the same structures, scaled to the host's volume in that functional, with no relaxation or search of their own, so a very low barrier can come out negative. They start from r²SCAN's state, or for a foreign guest from V to Ni afresh, with a moment on it.", "search": "The learned potential PET-MAD-S 1.6 tried 24 random vacancies, each with up to three of its nearest like atoms. 18 stayed open at both ends of a hop with a barrier, and each took its easiest such hop. r²SCAN ran 12 of them for the host's own atom, and these are among those that it confirmed. So they aren't a fair sample of all its sites, and probably favour that atom over a guest. A guest starts from that atom's band. The potential also relaxed three bowed paths for it, and r²SCAN ran the lowest that went another way, if that was about as low. Other neighbours' hops, and the vacancy's way back round the guest, weren't tried.", "definitions": "The substitution energy is that of exchanging a host atom for the guest, with both elements as reservoirs. It and the binding count from any lower state to which the host relaxed once its atom was put back (host_settled_by_eV). A vacancy's formation energy is against its own element too. The binding is positive where the guest makes the vacancy cheaper to form. The barrier is the path's top over its start. The activation over the host's own atom is the guest's barrier, less that atom's on the same hop and less the binding. An element's reference is its crystal, relaxed in each functional: face-centred cubic Al; face-centred cubic Ni (μB an atom: 0.7 in r²SCAN, 0.6 in PBEsol, 0.7 in RPBE); body-centred cubic W. A rate is (kT/h) exp(−barrier/kT), with that prefactor assumed, for a guest that is already at the start. It ignores the hop back, and so is no rate of diffusion. Neighbours lie within 0.45 Å of the sum of the two covalent radii. Charges and volumes are Bader's, and are null where the program warned of unstable basins at or beside the guest, and for Be, whose charges proved erratic. Moments are Hirshfeld's, and in a host that is otherwise no magnet a small one on the cell alone may be an artefact. atoms_near lists those within 3.6 Å of the guest, by their x, y and z from it in Å. band is at the one k-point, and gives each image's distance of the guest from its start in Å, and its energy in eV. Of the other bands, an unfinished one was usually stopped as too high, so its top is no saddle, and one to no well ends under 0.05 eV below its top. band's_warnings are the program's own codes. estimated_change_at_a_relaxed_volume_eV comes from the pressures and the bulk modulus, and isn't included in any value.", "lab_check": "This missed its check. In 14 cases in glasses of metals alone, changes between guests in the main method's mean activation over the host's own atom were set against those in measured activation energies of diffusion (Hahn et al., 1987; Dörner and Mehrer, 1991; Sharma et al., 1994; Faupel et al., 2003). They were off by a mean of 0.28 eV, or 99% of their measured size, and 3 of the 6 over 0.3 eV had the right sign. No barrier, binding, substitution energy or vacancy's energy was checked by itself.", "known_errors": "Sites differ, and one guest's barriers in one host scatter by a median 60% of their mean. A missed path leaves a barrier too high. Twice as many bowed paths from another seed moved 48 barriers by a mean of 0.000 eV (0.0% of their mean size). Going from the one k-point to the mesh moved 1309 barriers of voids and vacancies by a mean of 0.05 eV (5% of their mean size), and a 3×3×3 mesh then moved 16 voids' barriers by a mean of 0.02 eV (1% of their mean size). VASP's r²SCAN, on the same structures, differed from 23 barriers by a mean of 0.005 eV (0.5% of their mean size). The test of a top's order left 13 voids' barriers unchanged, 12 of them in metallic glasses. Three more, in trial cells of nitrides, gave no comparison, as the repeat found a lower start. No larger cell was tried.", "the_host": {"cells": "3 periodic cells with no surface, chosen from four or five for a low energy and no strong Bragg peak, though so small a cell can be partly ordered or demixed. Learned potentials quenched them from the melt (NEP89, under 1 GPa, at about 2 and 30 K/ps; PET-MAD-S 1.6 at about 60 K/ps). The learned PET-MAD-S 1.6 annealed each briefly and kept whichever of 520 or more local disturbances, swaps of unlike atoms among them, lowered it, and r²SCAN relaxed it to about zero stress. Such a glass can still settle further, and a deposited film can be more porous, less pure or crystalline.", "atoms_in_a_cell": {"Ni": 55, "W": 45}, "in_r²SCAN_without_spin": {"density_g_cm3": 14.75, "one_cell's_rough_bulk_modulus_GPa": 280, "states_at_the_Fermi_level_per_eV_and_atom": 0.85, "mean_Bader_charges_e": {"Ni": -0.38, "W": 0.46}}}, "over_the_hops": {"on_Ni_sites": {"substitution_energy_eV": {"count": 3, "mean": {"r²SCAN": -0.7, "PBEsol": -0.53, "RPBE": -0.58}, "r²SCAN's_range": [-1.12, -0.41], "r²SCAN's_standard_error": 0.22, "methods'_agreement_beyond_0.05_eV": {"on_each_member's_sign": {"agree": 3, "disagree": 0}, "on_each_pair's_order": {"agree": 3, "disagree": 0}}}, "binding_to_the_vacancy_eV": {"count": 2, "mean": {"r²SCAN": -0.11, "PBEsol": -0.12, "RPBE": -0.07}, "r²SCAN's_range": [-0.4, 0.19], "r²SCAN's_standard_error": 0.29, "methods'_agreement_beyond_0.05_eV": {"on_each_member's_sign": {"agree": 2, "disagree": 0}, "on_each_pair's_order": {"agree": 1, "disagree": 0}}}, "barrier_eV": {"count": 1, "mean": {"r²SCAN": 0.09, "PBEsol": 0.05, "RPBE": 0.06}, "methods'_agreement_beyond_0.05_eV": {"on_each_member's_sign": {"agree": 1, "disagree": 0}}}, "activation_over_the_host's_own_atom_eV": {"count": 1, "mean": {"r²SCAN": -0.4, "PBEsol": -0.38, "RPBE": -0.36}, "methods'_agreement_beyond_0.05_eV": {"on_each_member's_sign": {"agree": 1, "disagree": 0}}}}, "on_W_sites": {"substitution_energy_eV": {"count": 1, "mean": {"r²SCAN": -0.61, "PBEsol": -0.55, "RPBE": -0.54}, "methods'_agreement_beyond_0.05_eV": {"on_each_member's_sign": {"agree": 1, "disagree": 0}}}, "binding_to_the_vacancy_eV": null, "barrier_eV": null, "activation_over_the_host's_own_atom_eV": null}}, "hops": [{"hop": 1, "cell": 2, "between_sites_of": "Ni", "barrier_eV": {"r²SCAN": 0.09, "PBEsol": 0.05, "RPBE": 0.06}, "end_over_start_eV": {"r²SCAN": -0.3, "PBEsol": -0.38, "RPBE": -0.36}, "substitution_energy_eV": {"r²SCAN": -0.57, "PBEsol": -0.39, "RPBE": -0.47}, "binding_to_the_vacancy_eV": {"r²SCAN": 0.19, "PBEsol": 0.19, "RPBE": 0.19}, "activation_over_the_host's_own_atom_eV": {"r²SCAN": -0.4, "PBEsol": -0.38, "RPBE": -0.36}, "barrier_of_the_host's_own_atom_eV": {"r²SCAN": 0.3, "PBEsol": 0.24, "RPBE": 0.23}, "vacancy's_formation_energy_with_no_guest_eV": {"r²SCAN": 2.0, "PBEsol": 2.16, "RPBE": 1.98}, "log10_of_the_hop's_rate_per_s": {"100 °C": {"r²SCAN": 11.7, "PBEsol": 12.2, "RPBE": 12.1, "spread": 0.5}, "400 °C": {"r²SCAN": 12.5, "PBEsol": 12.8, "RPBE": 12.7, "spread": 0.3}}, "in_r²SCAN": {"with_no_vacancy": {"distance_from_the_site_Å": 0.2, "neighbours": {"Ni": {"count": 5, "shortest_Å": 2.35, "mean_Å": 2.49}, "W": {"count": 7, "shortest_Å": 2.61, "mean_Å": 2.78}}, "charge_e": 1.93, "volume_Å³": 5.1, "moment_μB": 0.0}, "at_the_start": {"neighbours": {"Ni": {"count": 3, "shortest_Å": 2.3, "mean_Å": 2.38}, "W": {"count": 7, "shortest_Å": 2.59, "mean_Å": 2.79}}, "charge_e": 1.88, "volume_Å³": 5.9, "moment_μB": 0.0, "atoms_near": "Ni -2.23 -0.55 -0.01; Ni 1.11 -2.07 0.41; Ni 1.59 -0.96 -1.61; W 2.19 0.35 1.34; W 0.70 2.51 0.42; W -1.52 1.65 -1.45; W -0.88 -1.45 -2.10; W -1.77 1.60 1.54; W -1.16 -2.79 0.33; W 0.79 1.26 -2.66; Ni 2.70 1.21 -0.94; Ni 0.44 1.30 2.85"}, "at_the_top": {"neighbours": {"Ni": {"count": 4, "shortest_Å": 2.24, "mean_Å": 2.49}, "W": {"count": 6, "shortest_Å": 2.59, "mean_Å": 2.78}}, "charge_e": 1.83, "volume_Å³": 6.4, "moment_μB": 0.0, "atoms_near": "Ni -2.16 -0.42 -0.45; Ni 1.24 -2.02 -0.14; Ni 1.64 -0.55 -1.89; W 2.40 0.47 0.84; W -1.69 1.78 1.16; W 0.86 2.58 -0.03; Ni 0.59 1.33 2.36; W -1.29 1.70 -1.87; W -0.76 -1.28 -2.46; W -1.07 -2.71 -0.13; W -3.01 -0.43 1.79; Ni 2.94 1.46 -1.39"}, "moving_most_across_the_top": "the guest", "at_the_end": {"neighbours": {"Ni": {"count": 5, "shortest_Å": 2.44, "mean_Å": 2.55}, "W": {"count": 7, "shortest_Å": 2.7, "mean_Å": 2.87}}, "charge_e": 1.84, "volume_Å³": 6.3, "moment_μB": 0.0}, "jump_Å": 1.97, "neighbours_left_behind": 5, "other_atoms_that_moved_over_1_Å": [], "band": [[0.0, 0.0], [0.3, 0.05], [0.5, 0.07], [0.7, 0.03], [1.1, -0.05], [1.4, -0.12], [1.8, -0.24], [2.0, -0.28]], "moved_with_spin": false, "rise_in_the_cell's_pressure_from_start_to_top_GPa": -0.01, "estimated_change_at_a_relaxed_volume_eV": {"barrier": 0.0}}}, {"hop": 2, "cell": 2, "between_sites_of": "W", "no_barrier": "Beside this guest, a host atom (Ni) moved into the vacancy, so the guest doesn't make this hop.", "no_binding": "The vacancy didn't stay open beside this guest.", "substitution_energy_eV": {"r²SCAN": -0.61, "PBEsol": -0.55, "RPBE": -0.54}, "barrier_of_the_host's_own_atom_eV": {"r²SCAN": 0.96, "PBEsol": 0.93, "RPBE": 0.91}, "vacancy's_formation_energy_with_no_guest_eV": {"r²SCAN": 1.84, "PBEsol": 1.93, "RPBE": 1.64}, "in_r²SCAN": {"with_no_vacancy": {"distance_from_the_site_Å": 0.3, "neighbours": {"Ni": {"count": 3, "shortest_Å": 2.38, "mean_Å": 2.43}, "W": {"count": 8, "shortest_Å": 2.69, "mean_Å": 2.83}}, "charge_e": 1.84, "volume_Å³": 6.0, "moment_μB": 0.0}, "at_the_start": {"neighbours": {"Ni": {"count": 4, "shortest_Å": 2.39, "mean_Å": 2.5}, "W": {"count": 8, "shortest_Å": 2.73, "mean_Å": 2.92}}, "charge_e": null, "moment_μB": 0.0, "atoms_near": "Ni -1.61 -1.73 -0.35; Ni -1.23 2.15 0.05; Ni 0.65 1.64 -1.82; Ni 1.64 -0.92 1.76; W 2.41 1.28 0.11; W 0.14 1.43 2.33; W 0.24 -1.57 -2.26; W -2.24 0.21 1.68; W -0.59 -1.73 2.29; W 0.58 -2.96 0.12; W -3.04 0.31 -0.78; Ni 2.38 -0.06 -2.13; W 2.73 -1.71 -0.41; Ni -1.54 1.16 -2.66"}}}, {"hop": 3, "cell": 3, "between_sites_of": "Ni", "no_barrier": "From both sites the guest relaxed to within 1 Å of one place, so it makes no hop between them.", "substitution_energy_eV": {"r²SCAN": -1.12, "PBEsol": -0.99, "RPBE": -0.93}, "binding_to_the_vacancy_eV": {"r²SCAN": -0.4, "PBEsol": -0.44, "RPBE": -0.33}, "barrier_of_the_host's_own_atom_eV": {"r²SCAN": 1.86, "PBEsol": 1.93, "RPBE": 1.76}, "vacancy's_formation_energy_with_no_guest_eV": {"r²SCAN": 0.44, "PBEsol": 0.55, "RPBE": 0.38}, "host_settled_by_eV": {"r²SCAN": 0.02}, "in_r²SCAN": {"with_no_vacancy": {"distance_from_the_site_Å": 0.1, "neighbours": {"Ni": {"count": 6, "shortest_Å": 2.38, "mean_Å": 2.5}, "W": {"count": 6, "shortest_Å": 2.7, "mean_Å": 2.86}}, "charge_e": 1.94, "volume_Å³": 5.6, "moment_μB": 0.0}, "at_the_start": {"neighbours": {"Ni": {"count": 5, "shortest_Å": 2.39, "mean_Å": 2.55}, "W": {"count": 7, "shortest_Å": 2.6, "mean_Å": 2.79}}, "charge_e": 1.85, "volume_Å³": 5.8, "moment_μB": 0.0, "atoms_near": "Ni -1.85 0.86 -1.24; Ni 1.22 -1.56 -1.49; Ni 2.31 0.45 -0.84; Ni 0.30 0.60 -2.42; W 1.79 1.00 1.60; W -2.21 -1.43 0.36; W 0.72 -2.55 0.75; W -2.26 0.88 1.46; W 0.81 2.51 -1.08; W -0.28 -1.10 2.65; Ni -0.48 2.70 0.94; W -1.20 -1.75 -2.05; Ni -0.37 1.41 2.94"}}}, {"hop": 4, "cell": 3, "between_sites_of": "Ni", "no_barrier": "From both sites the guest relaxed to within 1 Å of one place, so it makes no hop between them.", "no_binding": "The guest's places with and without the vacancy are 2.0 Å apart, so the difference between two sites would count as binding.", "doubts": ["At the start, the guest lies over 1 Å from its place in the hop of the host's own atom."], "substitution_energy_eV": {"r²SCAN": -0.41, "PBEsol": -0.22, "RPBE": -0.33}, "barrier_of_the_host's_own_atom_eV": {"r²SCAN": 0.22, "PBEsol": 0.19, "RPBE": 0.18}, "vacancy's_formation_energy_with_no_guest_eV": {"r²SCAN": 1.72, "PBEsol": 1.87, "RPBE": 1.65}, "host_settled_by_eV": {"r²SCAN": 0.02}, "in_r²SCAN": {"with_no_vacancy": {"distance_from_the_site_Å": 0.3, "neighbours": {"Ni": {"count": 6, "shortest_Å": 2.3, "mean_Å": 2.49}, "W": {"count": 5, "shortest_Å": 2.56, "mean_Å": 2.7}}, "charge_e": 1.84, "volume_Å³": 5.5, "moment_μB": 0.0}, "at_the_start": {"neighbours": {"Ni": {"count": 4, "shortest_Å": 2.29, "mean_Å": 2.46}, "W": {"count": 7, "shortest_Å": 2.66, "mean_Å": 2.81}}, "charge_e": 1.87, "volume_Å³": 5.8, "moment_μB": 0.0, "atoms_near": "Ni -1.13 1.96 0.33; Ni 0.23 -2.18 0.91; Ni -0.42 -1.90 -1.43; W 2.29 -1.26 -0.48; W -1.21 -0.11 2.37; W -1.78 0.27 -2.08; Ni 1.63 -0.79 2.07; W 1.02 -0.16 -2.56; W 1.45 2.27 -0.67; W 0.88 1.73 2.06; W -2.09 -2.41 0.64; Ni 3.03 0.85 1.12; Ni -3.34 1.13 -0.22"}}}], "run_times": ["r²SCAN relaxations and elastic bands in our DFT code, for a hop into a vacancy, 4 runs (99 atoms): 25 to 39 s each on one H200.", "searches for lower electronic states, and single points in r²SCAN, PBEsol and RPBE, in our DFT code, 10 runs (99 to 100 atoms): 38 to 142 s each on one H200.", "a search for paths on the learned potential PET-MAD-S 1.6, 4 runs (99 atoms): 59 to 232 s each on 4 vCPUs (AMD EPYC).", "r²SCAN relaxations and elastic bands in our DFT code, for a hop into a vacancy, 4 runs (99 atoms): 169 to 579 s each on 16 vCPUs (AMD EPYC, Intel Xeon).", "r²SCAN relaxations in our DFT code, of a guest on the host's site, 4 runs (100 atoms): 152 to 275 s each on 8 vCPUs (AMD EPYC).", "searches for lower electronic states, and single points in r²SCAN, PBEsol and RPBE, in our DFT code, 6 runs (100 atoms): 995 to 1,711 s each on 16 vCPUs (AMD EPYC, Intel Xeon).", "r²SCAN relaxation of an element's crystal in our DFT code, 3 runs (1 atoms): 6 to 9 s each on 8 vCPUs (AMD EPYC).", "PBEsol relaxation of an element's crystal in our DFT code, 3 runs (1 atoms): 5 to 7 s each on 8 vCPUs (AMD EPYC).", "RPBE relaxation of an element's crystal in our DFT code, 3 runs (1 atoms): 6 to 8 s each on 8 vCPUs (AMD EPYC).", "searches for lower electronic states, and single points in r²SCAN, PBEsol and RPBE, in our DFT code (100 atoms): 49 s on one H100."]}